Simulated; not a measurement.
{"material": "Pt₃Si on AlGaN₂(000-1)", "family": "contacts to nitride semiconductors", "design": {"semiconductor": "AlGaN2", "face": "(000-1)", "contact": "Pt3Si"}, "name": "Pt₃Si on AlGaN₂(000-1)", "semiconductor": "AlGaN2", "semiconductor_face": "(000-1)", "contact": "Pt3Si", "contact_structure": "cementite type", "contact_space_group": "Pnma", "spin": "none, so any magnetic order is left out", "terminating_element": null, "segregated_element": null, "method": "Periodic cells of alternating semiconductor and contact, each with two interfaces and its own orientation of the contact, which takes the strain. The learned potential PET-MAD chose each cell's endings and arrangement. Our DFT code then relaxed all but the semiconductor's middle in r²SCAN (PAW, 480 eV). A barrier joins r²SCAN's Fermi level to the bulk's HSE06 band edges through the electrostatic potential in that middle, with spin–orbit coupling in the valence edge. It is the named face's, and the interface energy is the mean of that face's and the opposite one's. The interface energy is against the bulk semiconductor and the strained contact, whose strain energy is the learned potential's, at the chemical potentials given, which are in the middle of any range that is left free, and against the pure element for any added atoms. That with no reservoir has each cell at the potentials that favour it least, of those that the two crystals allow with the difference between the two mixed elements held as given. A relaxation has settled once its forces are under 0.12 eV/Å and the next step promises under 0.03 eV, or once they are under 0.35 eV/Å and two steps have gained under 0.03 eV.", "check_against_measurements": {"summary": "This method failed its comparison with measurements on such contacts. Against published electron barriers of 13 contacts on GaN and AlN, it was 1.16 eV off (root mean square), though studies of n-type and p-type layers differ by more than that among themselves. Within one study, the difference between two contacts was 1.00 eV off, which is worse than the 0.42 eV of predicting none. AlGaN₂, BN, most compounds and interface energies are unchecked. That comparison came before the search was made to favour stoichiometric faces, and a rerun of most of its cases was still worse than predicting none. The calculated gaps of GaN and AlN are 3.15 and 5.61 eV, against a measured 3.43 (Liu et al., MRS Proceedings) and 6.02 (Physical Review B 82, 075208, 2010). So these values are this method's, and aren't known to be a real contact's.", "properties": {}}, "notes": ["across this face the ordered alloy is a stack of pure planes, and each face is tried with only three of its four endings, so which parent compound's layer the contact meets, and a surplus of up to a plane, needn't be a preference", "on this polar face the barrier is rough, as the potential's slope in the semiconductor's middle is followed in a straight line to the face", "every interface is clean and at 0 K; the search lets the outer 3 to 4 Å of each crystal mix, which for a reactive metal can take up most or all of the contact, as that may be only 11 Å thick", "the search is short and can miss the lowest arrangement, and the barriers have no image lowering or band bending", "the k-mesh is shifted to leave out the zone's centre, so states at a band's very edge aren't sampled; a negative barrier means that the Fermi level lies in the band, and its size is rough", "VASP supplied the band edges' small steps from the k-mesh to the true extrema, and the spin–orbit shift", "the two mixed elements' chemical potentials differ as the energies of formation of AlN and GaN do, or as nearly as the contact allows", "in choosing the cells, any more or less N than a stoichiometric face has was priced at whichever end of the semiconductor's range of chemical potentials favours it least", "AlGaN₂ is an ordered crystal, which stands for the alloy with equal parts", "the search could add or remove outer atoms, so the element that meets the contact needn't be the one that usually ends this face"], "electron_barrier_eV": 1.95, "hole_barrier_eV": 2.23, "hse06_band_gap_eV": 4.18, "interface_energy_J_per_m2": 1.24, "interface_energy_with_no_reservoir_J_per_m2": 1.57, "values_are": "means over the cells", "cells_without_a_result": 0, "barrier_standard_error_eV": 0.2, "barrier_standard_error_is": "from these cells' scatter", "chemical_potentials_against_the_elements_eV": {"Al": -2.6, "Ga": -0.65, "N": -0.65, "Pt": -0.36, "Si": -1.07}, "cells": [{"contact_face": "(011)", "contact_strains_percent": [0.6, -3.7], "area_angstrom2": 51.4, "formula": "Al30Ga24N54Pt39Si15", "electron_barrier_eV": 1.75, "hole_barrier_eV": 2.44, "interface_energy_J_per_m2": 1.16, "rough_electron_barrier_at_the_opposite_face_eV": 2.22, "k_mesh": [6, 4, 1], "largest_force_eV_per_angstrom": 0.083, "relaxation_settled": true, "thickest_mixed_layer_angstrom": 0.0, "contact_atoms": 54, "contact_atoms_over_3.6_angstrom_from_the_semiconductors": 38, "structure_from_the_learned_potential": {"lattice_angstrom": [[4.718, 2.724, 0.0], [-4.718, 8.172, 0.0], [-4.183, 2.658, 39.148]], "species": ["Pt", "Pt", "Pt", "Pt", "Pt", "Pt", "Si", "Si", "Si", "Si", "Pt", "Pt", "Pt", "Pt", "Pt", "Pt", "Al", "Al", "Al", "Al", "Al", "Al", "N", "N", "N", "N", "N", "N", "Ga", "Ga", "Ga", "Ga", "Ga", "Ga", "N", "N", "N", "N", "N", "N", "Al", "Al", "Al", "Al", "Al", "Al", "N", "N", "N", "N", "N", "N", "Ga", "Ga", "Ga", "Ga", "Ga", "Ga", "N", "N", "N", "N", "N", "N", "Al", "Al", "Al", "Al", "Al", "Al", "N", "N", "N", "N", "N", "N", "Ga", "Ga", "Ga", "Ga", "Ga", "Ga", "N", "N", "N", "N", "N", "N", "Al", "Al", "Al", "Al", "Al", "Al", "N", "N", "N", "N", "N", "N", "Ga", "Ga", "Ga", "Ga", "Ga", "Ga", "N", "N", "N", "N", "N", "N", "Al", "Al", "Al", "Al", "Al", "Al", "N", "N", "N", "N", "N", "N", "Si", "Si", "Si", "Pt", "Pt", "Pt", "Pt", "Pt", "Pt", "Pt", "Pt", "Si", "Si", "Pt", "Pt", "Pt", "Pt", "Pt", "Si", "Si", "Pt", "Pt", "Pt", "Pt", "Si", "Si", "Pt", "Pt", "Pt", "Pt", "Pt", "Pt", "Pt", "Pt", "Si", "Si", "Pt", "Pt"], "cartesian_positions_angstrom": [[3.247, 4.558, -15.837], [-3.079, 6.367, -15.79], [-0.453, 7.311, -15.445], [1.092, 2.727, -15.495], [-1.097, 4.512, -15.225], [-0.87, 10.117, -15.206], [-3.478, 8.606, -15.028], [1.541, 6.136, -14.979], [0.057, 3.55, -13.257], [-0.07, 9.085, -13.187], [-2.05, 7.827, -13.016], [-0.042, 5.91, -12.994], [-2.781, 5.19, -12.976], [2.707, 5.134, -12.938], [-0.005, 0.591, -12.874], [2.099, 2.436, -12.866], [-3.13, 5.429, -10.524], [0.014, 5.467, -10.52], [-1.61, 8.165, -10.51], [3.126, 5.434, -10.481], [1.604, 2.706, -10.472], [0.005, 0.032, -10.44], [-0.008, 9.076, -9.969], [0.004, 3.63, -9.959], [-1.572, 6.355, -9.913], [1.574, 6.358, -9.886], [3.148, 3.636, -9.85], [-3.14, 9.075, -9.851], [-0.001, 9.074, -7.956], [0.0, 3.633, -7.955], [-1.572, 6.354, -7.939], [1.572, 6.357, -7.926], [-3.14, 9.077, -7.898], [3.145, 3.634, -7.896], [-3.15, 5.453, -7.289], [-0.001, 5.443, -7.287], [-1.561, 8.167, -7.279], [-1.567, 2.734, -7.276], [0.0, 10.882, -7.275], [1.562, 2.728, -7.272], [1.573, 8.174, -5.383], [-1.567, 8.169, -5.377], [3.148, 5.453, -5.376], [0.0, 5.446, -5.382], [0.002, -0.007, -5.374], [1.569, 2.726, -5.373], [0.002, 9.076, -4.808], [-3.144, 9.078, -4.814], [1.571, 6.356, -4.815], [-1.572, 6.353, -4.814], [3.147, 3.632, -4.814], [-0.0, 3.633, -4.807], [0.0, 9.08, -2.846], [-3.145, 9.08, -2.846], [1.573, 6.356, -2.846], [-1.573, 6.356, -2.846], [3.145, 3.632, -2.846], [0.0, 3.632, -2.846], [1.573, 8.172, -2.178], [-1.573, 8.172, -2.178], [3.145, 5.448, -2.178], [0.0, 5.448, -2.178], [0.0, 0.0, -2.178], [1.573, 2.724, -2.178], [1.573, 8.172, -0.286], [-1.573, 8.172, -0.286], [3.145, 5.448, -0.286], [0.0, 5.448, -0.286], [0.0, 0.0, -0.286], [1.573, 2.724, -0.286], [0.0, 9.08, 0.286], [-3.145, 9.08, 0.286], [1.573, 6.356, 0.286], [-1.573, 6.356, 0.286], [3.145, 3.632, 0.286], [0.0, 3.632, 0.286], [0.0, 9.08, 2.252], [-3.145, 9.08, 2.252], [1.573, 6.356, 2.252], [-1.573, 6.356, 2.252], [3.145, 3.632, 2.252], [0.0, 3.632, 2.252], [1.573, 8.172, 2.919], [-1.573, 8.172, 2.919], [3.145, 5.448, 2.919], [0.0, 5.448, 2.919], [0.0, 0.0, 2.919], [1.573, 2.724, 2.919], [1.575, 8.173, 4.81], [-1.57, 8.167, 4.811], [3.144, 5.451, 4.804], [-0.005, 5.453, 4.806], [0.006, 0.0, 4.809], [1.574, 2.722, 4.807], [0.003, 9.075, 5.391], [-3.138, 9.076, 5.391], [1.566, 6.357, 5.396], [-1.575, 6.352, 5.42], [3.147, 3.636, 5.376], [-0.003, 3.639, 5.38], [0.0, 3.643, 7.324], [3.145, 3.637, 7.32], [0.0, 9.071, 7.344], [1.556, 6.364, 7.346], [-3.131, 9.07, 7.35], [-1.571, 6.358, 7.39], [1.565, 2.734, 7.972], [-0.009, 10.888, 7.985], [-1.579, 2.745, 7.993], [-1.552, 8.177, 8.058], [1.564, 8.162, 8.068], [0.01, 5.437, 8.071], [1.601, 2.703, 9.844], [3.139, 5.416, 9.85], [-0.012, 0.045, 9.86], [-3.116, 5.469, 9.952], [-0.027, 5.424, 9.962], [-1.564, 8.173, 9.975], [1.565, 0.913, 10.331], [3.118, 3.636, 10.366], [-1.551, 6.354, 10.464], [-0.001, 3.569, 10.512], [0.03, 9.131, 10.571], [1.581, 6.342, 10.576], [0.085, 3.048, 12.23], [0.399, 9.513, 12.277], [1.667, 6.017, 12.318], [1.244, 0.955, 12.435], [3.073, 4.114, 12.494], [-1.96, 6.646, 12.568], [0.184, 4.863, 13.683], [0.867, 7.642, 13.796], [-1.212, 9.508, 13.937], [-1.787, 3.151, 14.642], [-3.348, 7.545, 14.798], [-1.104, 6.755, 14.775], [3.01, 3.488, 14.845], [0.933, 2.33, 14.783], [-0.762, 5.12, 16.421], [4.093, 2.448, 16.676], [-1.299, 7.91, 16.884], [1.804, 4.164, 16.859], [1.391, 0.945, 16.658], [2.045, 6.515, 16.801], [-0.388, 2.485, 17.398], [-3.35, 6.026, 17.228], [0.503, 6.261, 18.604], [2.243, 1.85, 18.664], [0.523, 3.716, 19.197], [-0.183, 8.736, 19.07], [-1.682, 4.588, 19.152], [0.126, 0.168, 19.348], [-2.052, 7.309, 19.553], [2.676, 4.591, 19.585], [0.903, 2.318, 21.105], [0.822, 7.714, 20.993], [0.384, 5.023, 21.284], [-1.269, 9.472, 21.265], [-1.782, 5.93, 21.486], [3.744, 3.631, 21.535], [-3.393, 7.836, 22.027], [-1.802, 3.313, 21.971]]}, "structure_relaxed_in_r2scan": {"lattice_angstrom": [[4.718, 2.724, 0.0], [-4.718, 8.172, 0.0], [-4.208, 2.648, 39.129]], "species": ["Pt", "Pt", "Pt", "Pt", "Pt", "Pt", "Si", "Si", "Si", "Si", "Pt", "Pt", "Pt", "Pt", "Pt", "Pt", "Al", "Al", "Al", "Al", "Al", "Al", "N", "N", "N", "N", "N", "N", "Ga", "Ga", "Ga", "Ga", "Ga", "Ga", "N", "N", "N", "N", "N", "N", "Al", "Al", "Al", "Al", "Al", "Al", "N", "N", "N", "N", "N", "N", "Ga", "Ga", "Ga", "Ga", "Ga", "Ga", "N", "N", "N", "N", "N", "N", "Al", "Al", "Al", "Al", "Al", "Al", "N", "N", "N", "N", "N", "N", "Ga", "Ga", "Ga", "Ga", "Ga", "Ga", "N", "N", "N", "N", "N", "N", "Al", "Al", "Al", "Al", "Al", "Al", "N", "N", "N", "N", "N", "N", "Ga", "Ga", "Ga", "Ga", "Ga", "Ga", "N", "N", "N", "N", "N", "N", "Al", "Al", "Al", "Al", "Al", "Al", "N", "N", "N", "N", "N", "N", "Si", "Si", "Si", "Pt", "Pt", "Pt", "Pt", "Pt", "Pt", "Pt", "Pt", "Si", "Si", "Pt", "Pt", "Pt", "Pt", "Pt", "Si", "Si", "Pt", "Pt", "Pt", "Pt", "Si", "Si", "Pt", "Pt", "Pt", "Pt", "Pt", "Pt", "Pt", "Pt", "Si", "Si", "Pt", "Pt"], "cartesian_positions_angstrom": [[3.243, 4.633, -15.885], [-3.067, 6.433, -15.845], [-0.442, 7.376, -15.418], [1.097, 2.765, -15.486], [-1.116, 4.575, -15.228], [-0.837, 10.224, -15.245], [-3.423, 8.655, -15.03], [1.535, 6.169, -14.987], [0.08, 3.566, -13.286], [-0.099, 9.144, -13.224], [-2.047, 7.872, -13.032], [-0.062, 5.911, -12.999], [-2.82, 5.25, -13.01], [2.728, 5.178, -12.976], [-0.012, 0.63, -12.856], [2.116, 2.472, -12.874], [-3.128, 5.424, -10.544], [0.008, 5.464, -10.529], [-1.617, 8.149, -10.526], [3.124, 5.415, -10.508], [1.602, 2.694, -10.478], [-0.004, 0.028, -10.448], [-0.01, 9.069, -9.974], [0.0, 3.622, -9.965], [-1.575, 6.345, -9.897], [1.577, 6.349, -9.893], [3.14, 3.628, -9.836], [-3.142, 9.066, -9.846], [-0.003, 9.068, -7.976], [-0.002, 3.627, -7.973], [-1.574, 6.348, -7.946], [1.573, 6.351, -7.943], [-3.142, 9.07, -7.908], [3.142, 3.629, -7.902], [-3.153, 5.446, -7.282], [0.0, 5.435, -7.281], [-1.56, 8.163, -7.27], [-1.567, 2.731, -7.268], [-0.001, 10.874, -7.267], [1.558, 2.722, -7.263], [1.57, 8.169, -5.388], [-1.567, 8.166, -5.382], [3.147, 5.45, -5.38], [-0.0, 5.442, -5.388], [-0.0, -0.011, -5.379], [1.566, 2.722, -5.377], [0.001, 9.074, -4.798], [-3.145, 9.075, -4.804], [1.57, 6.354, -4.806], [-1.573, 6.35, -4.806], [3.145, 3.63, -4.805], [-0.001, 3.631, -4.798], [0.0, 9.08, -2.846], [-3.145, 9.08, -2.846], [1.573, 6.356, -2.846], [-1.573, 6.356, -2.846], [3.145, 3.632, -2.846], [0.0, 3.632, -2.846], [1.573, 8.172, -2.178], [-1.573, 8.172, -2.178], [3.145, 5.448, -2.178], [0.0, 5.448, -2.178], [0.0, 0.0, -2.178], [1.573, 2.724, -2.178], [1.573, 8.172, -0.286], [-1.573, 8.172, -0.286], [3.145, 5.448, -0.286], [0.0, 5.448, -0.286], [0.0, 0.0, -0.286], [1.573, 2.724, -0.286], [0.0, 9.08, 0.286], [-3.145, 9.08, 0.286], [1.573, 6.356, 0.286], [-1.573, 6.356, 0.286], [3.145, 3.632, 0.286], [0.0, 3.632, 0.286], [0.0, 9.08, 2.252], [-3.145, 9.08, 2.252], [1.573, 6.356, 2.252], [-1.573, 6.356, 2.252], [3.145, 3.632, 2.252], [0.0, 3.632, 2.252], [1.573, 8.172, 2.919], [-1.573, 8.172, 2.919], [3.145, 5.448, 2.919], [0.0, 5.448, 2.919], [0.0, 0.0, 2.919], [1.573, 2.724, 2.919], [1.578, 8.166, 4.815], [-1.569, 8.159, 4.816], [3.143, 5.444, 4.809], [-0.004, 5.445, 4.812], [0.006, -0.009, 4.813], [1.576, 2.715, 4.811], [0.006, 9.066, 5.386], [-3.136, 9.068, 5.384], [1.566, 6.35, 5.395], [-1.571, 6.343, 5.421], [3.149, 3.629, 5.37], [-0.001, 3.63, 5.376], [0.003, 3.628, 7.328], [3.148, 3.623, 7.323], [0.008, 9.052, 7.346], [1.559, 6.347, 7.354], [-3.124, 9.052, 7.351], [-1.566, 6.337, 7.406], [1.57, 2.714, 7.956], [-0.003, 10.872, 7.963], [-1.574, 2.728, 7.983], [-1.545, 8.16, 8.046], [1.566, 8.143, 8.067], [0.017, 5.416, 8.072], [1.607, 2.676, 9.839], [3.143, 5.386, 9.853], [-0.007, 0.026, 9.847], [-3.118, 5.443, 9.971], [-0.02, 5.394, 9.98], [-1.557, 8.155, 9.976], [1.571, 0.887, 10.31], [3.125, 3.61, 10.34], [-1.549, 6.332, 10.446], [0.006, 3.53, 10.503], [0.035, 9.126, 10.564], [1.592, 6.308, 10.578], [0.073, 3.019, 12.232], [0.4, 9.56, 12.268], [1.684, 5.957, 12.328], [1.271, 0.944, 12.432], [3.092, 4.058, 12.487], [-1.941, 6.612, 12.561], [0.118, 4.876, 13.649], [0.848, 7.642, 13.699], [-1.208, 9.519, 13.924], [-1.838, 3.155, 14.646], [-3.37, 7.492, 14.786], [-1.096, 6.806, 14.751], [3.042, 3.491, 14.836], [0.939, 2.422, 14.726], [-0.761, 5.191, 16.411], [4.111, 2.499, 16.693], [-1.321, 7.982, 16.804], [1.806, 4.228, 16.774], [1.379, 1.006, 16.556], [2.085, 6.567, 16.838], [-0.374, 2.552, 17.362], [-3.365, 6.062, 17.225], [0.494, 6.369, 18.587], [2.186, 1.9, 18.598], [0.527, 3.744, 19.197], [-0.218, 8.795, 19.068], [-1.647, 4.652, 19.145], [0.089, 0.222, 19.352], [-2.081, 7.38, 19.495], [2.648, 4.661, 19.524], [0.864, 2.352, 21.099], [0.84, 7.79, 20.985], [0.4, 5.096, 21.233], [-1.306, 9.506, 21.252], [-1.776, 5.989, 21.428], [3.713, 3.675, 21.478], [-3.432, 7.872, 21.999], [-1.782, 3.378, 21.934]]}}, {"contact_face": "(110)", "contact_strains_percent": [-0.2, -1.7], "area_angstrom2": 51.4, "formula": "Al29Ga24N54Pt35Si13", "electron_barrier_eV": 2.15, "hole_barrier_eV": 2.03, "interface_energy_J_per_m2": 1.33, "rough_electron_barrier_at_the_opposite_face_eV": 1.45, "k_mesh": [6, 4, 1], "largest_force_eV_per_angstrom": 0.103, "relaxation_settled": true, "thickest_mixed_layer_angstrom": 0.1, "contact_atoms": 48, "contact_atoms_over_3.6_angstrom_from_the_semiconductors": 32, "structure_from_the_learned_potential": {"lattice_angstrom": [[4.718, 2.724, 0.0], [-4.718, 8.172, 0.0], [-1.615, 3.302, 37.042]], "species": ["Si", "Pt", "Pt", "Pt", "Pt", "Pt", "Si", "Si", "Si", "Pt", "Pt", "Pt", "Pt", "Pt", "Pt", "Al", "Al", "Si", "Al", "Al", "Al", "N", "N", "N", "N", "N", "N", "Ga", "Ga", "Ga", "Ga", "Ga", "Ga", "N", "N", "N", "N", "N", "N", "Al", "Al", "Al", "Al", "Al", "Al", "N", "N", "N", "N", "N", "N", "Ga", "Ga", "Ga", "Ga", "Ga", "Ga", "N", "N", "N", "N", "N", "N", "Al", "Al", "Al", "Al", "Al", "Al", "N", "N", "N", "N", "N", "N", "Ga", "Ga", "Ga", "Ga", "Ga", "Ga", "N", "N", "N", "N", "N", "N", "Al", "Al", "Al", "Al", "Al", "Al", "N", "N", "N", "N", "N", "N", "Ga", "Ga", "Ga", "Ga", "Ga", "Ga", "N", "N", "N", "N", "N", "N", "Al", "Al", "Al", "Al", "Al", "Al", "N", "N", "N", "N", "N", "N", "Si", "Si", "Pt", "Pt", "Pt", "Pt", "Pt", "Si", "Pt", "Pt", "Pt", "Pt", "Pt", "Pt", "Si", "Pt", "Si", "Pt", "Pt", "Pt", "Pt", "Si", "Pt", "Pt", "Si", "Pt", "Pt", "Pt", "Pt", "Si", "Pt", "Pt"], "cartesian_positions_angstrom": [[-1.442, 9.859, -15.761], [1.188, 6.189, -15.368], [3.127, 4.03, -15.405], [0.281, 3.501, -15.33], [1.152, 0.825, -15.238], [-1.406, 7.209, -15.134], [-1.652, 4.788, -14.946], [0.022, 1.852, -13.284], [-0.077, 7.405, -13.128], [2.744, 5.756, -12.993], [1.994, 3.069, -12.938], [-0.066, 10.419, -12.965], [-2.776, 5.82, -12.965], [0.033, 5.073, -12.813], [-2.099, 8.573, -12.823], [3.107, 5.46, -10.566], [1.616, 2.748, -10.532], [-0.01, 5.416, -10.501], [0.008, 10.874, -10.518], [-3.134, 5.437, -10.533], [-1.57, 8.196, -10.47], [1.464, 6.306, -9.919], [-0.02, 3.709, -9.912], [3.175, 3.664, -9.907], [-1.482, 6.291, -9.909], [1.558, 0.927, -9.887], [0.029, 9.061, -9.884], [3.155, 3.637, -7.942], [-0.002, 3.636, -7.915], [1.562, 0.914, -7.924], [0.006, 9.078, -7.923], [1.558, 6.347, -7.916], [-1.558, 6.346, -7.904], [-1.576, 2.729, -7.291], [-1.575, 8.168, -7.29], [-3.138, 5.441, -7.288], [1.575, 2.733, -7.288], [4.715, 2.721, -7.274], [0.002, 5.442, -7.258], [1.575, 8.17, -5.376], [-1.573, 8.172, -5.379], [3.146, 5.447, -5.379], [0.002, 5.445, -5.361], [0.0, 0.0, -5.375], [1.576, 2.726, -5.38], [0.0, 9.077, -4.818], [-3.144, 9.081, -4.818], [1.575, 6.355, -4.814], [-1.574, 6.356, -4.815], [3.145, 3.633, -4.816], [0.0, 3.628, -4.814], [0.0, 9.08, -2.846], [-3.145, 9.08, -2.846], [1.573, 6.356, -2.846], [-1.573, 6.356, -2.846], [3.145, 3.632, -2.846], [0.0, 3.632, -2.846], [1.573, 8.172, -2.178], [-1.573, 8.172, -2.178], [3.145, 5.448, -2.178], [0.0, 5.448, -2.178], [0.0, 0.0, -2.178], [1.573, 2.724, -2.178], [1.573, 8.172, -0.286], [-1.573, 8.172, -0.286], [3.145, 5.448, -0.286], [0.0, 5.448, -0.286], [0.0, 0.0, -0.286], [1.573, 2.724, -0.286], [0.0, 9.08, 0.286], [-3.145, 9.08, 0.286], [1.573, 6.356, 0.286], [-1.573, 6.356, 0.286], [3.145, 3.632, 0.286], [0.0, 3.632, 0.286], [0.0, 9.08, 2.252], [-3.145, 9.08, 2.252], [1.573, 6.356, 2.252], [-1.573, 6.356, 2.252], [3.145, 3.632, 2.252], [0.0, 3.632, 2.252], [1.573, 8.172, 2.919], [-1.573, 8.172, 2.919], [3.145, 5.448, 2.919], [0.0, 5.448, 2.919], [0.0, 0.0, 2.919], [1.573, 2.724, 2.919], [1.574, 8.174, 4.815], [-1.567, 8.172, 4.812], [3.142, 5.446, 4.808], [-0.001, 5.445, 4.806], [0.001, 0.005, 4.813], [1.574, 2.723, 4.814], [0.002, 9.085, 5.384], [-3.142, 9.079, 5.384], [1.568, 6.35, 5.387], [-1.565, 6.352, 5.39], [3.142, 3.638, 5.395], [-0.007, 3.63, 5.39], [1.562, 6.353, 7.342], [-0.009, 3.619, 7.345], [-0.005, 9.097, 7.348], [-3.138, 9.073, 7.346], [-1.554, 6.352, 7.351], [3.144, 3.648, 7.361], [-3.14, 5.445, 7.976], [-1.565, 8.165, 8.004], [1.566, 2.728, 8.002], [-0.003, 0.019, 8.009], [0.016, 5.415, 8.055], [3.124, 5.476, 8.057], [-3.142, 5.519, 9.844], [1.614, 2.68, 9.88], [-1.546, 8.164, 9.918], [0.004, 0.031, 9.926], [-0.024, 5.379, 9.944], [3.076, 5.445, 9.949], [0.018, 9.113, 10.351], [-1.55, 6.327, 10.39], [-3.11, 9.069, 10.405], [3.116, 3.651, 10.398], [1.496, 6.435, 10.553], [-0.01, 3.507, 10.59], [0.91, 6.847, 12.192], [0.091, 2.776, 12.267], [0.224, 9.085, 12.468], [1.802, 1.143, 12.523], [-1.451, 6.287, 12.525], [3.338, 3.69, 12.516], [0.929, 4.748, 13.231], [-2.922, 7.264, 14.155], [1.674, 7.381, 14.357], [-0.825, 3.027, 14.576], [-0.054, 0.402, 14.822], [1.886, 2.56, 14.869], [-1.009, 8.569, 14.779], [-0.674, 5.889, 15.222], [1.786, 5.002, 15.376], [-3.474, 6.566, 16.439], [-1.179, 10.092, 16.65], [3.304, 4.307, 17.114], [1.356, 6.53, 17.129], [1.34, 1.103, 17.187], [0.391, 3.83, 17.044], [-1.504, 5.224, 17.374], [-1.081, 7.736, 17.584], [-0.281, 10.375, 18.883], [0.112, 1.936, 19.12], [-1.778, 3.366, 19.393], [-2.701, 6.076, 19.26], [1.925, 3.414, 19.368], [0.049, 5.578, 19.405], [-0.127, 7.952, 19.799], [-2.519, 8.761, 19.846], [-0.84, 1.361, 21.337]]}, "structure_relaxed_in_r2scan": {"lattice_angstrom": [[4.718, 2.724, 0.0], [-4.718, 8.172, 0.0], [-1.532, 3.259, 37.066]], "species": ["Si", "Pt", "Pt", "Pt", "Pt", "Pt", "Si", "Si", "Si", "Pt", "Pt", "Pt", "Pt", "Pt", "Pt", "Al", "Al", "Si", "Al", "Al", "Al", "N", "N", "N", "N", "N", "N", "Ga", "Ga", "Ga", "Ga", "Ga", "Ga", "N", "N", "N", "N", "N", "N", "Al", "Al", "Al", "Al", "Al", "Al", "N", "N", "N", "N", "N", "N", "Ga", "Ga", "Ga", "Ga", "Ga", "Ga", "N", "N", "N", "N", "N", "N", "Al", "Al", "Al", "Al", "Al", "Al", "N", "N", "N", "N", "N", "N", "Ga", "Ga", "Ga", "Ga", "Ga", "Ga", "N", "N", "N", "N", "N", "N", "Al", "Al", "Al", "Al", "Al", "Al", "N", "N", "N", "N", "N", "N", "Ga", "Ga", "Ga", "Ga", "Ga", "Ga", "N", "N", "N", "N", "N", "N", "Al", "Al", "Al", "Al", "Al", "Al", "N", "N", "N", "N", "N", "N", "Si", "Si", "Pt", "Pt", "Pt", "Pt", "Pt", "Si", "Pt", "Pt", "Pt", "Pt", "Pt", "Pt", "Si", "Pt", "Si", "Pt", "Pt", "Pt", "Pt", "Si", "Pt", "Pt", "Si", "Pt", "Pt", "Pt", "Pt", "Si", "Pt", "Pt"], "cartesian_positions_angstrom": [[-1.463, 9.813, -15.849], [1.199, 6.162, -15.39], [3.109, 3.967, -15.452], [0.262, 3.485, -15.291], [1.131, 0.757, -15.287], [-1.411, 7.2, -15.173], [-1.66, 4.786, -14.959], [0.062, 1.814, -13.35], [-0.106, 7.434, -13.164], [2.785, 5.718, -13.044], [1.993, 3.069, -12.937], [-0.06, 10.415, -12.911], [-2.8, 5.812, -12.992], [0.042, 5.117, -12.841], [-2.119, 8.564, -12.819], [3.108, 5.46, -10.598], [1.618, 2.752, -10.541], [-0.007, 5.424, -10.527], [0.01, 10.881, -10.505], [-3.132, 5.449, -10.556], [-1.573, 8.201, -10.477], [1.467, 6.311, -9.931], [-0.019, 3.717, -9.921], [3.176, 3.672, -9.905], [-1.478, 6.295, -9.912], [1.558, 0.934, -9.877], [0.03, 9.062, -9.88], [3.154, 3.643, -7.948], [-0.002, 3.642, -7.932], [1.564, 0.918, -7.924], [0.008, 9.08, -7.928], [1.56, 6.35, -7.936], [-1.554, 6.347, -7.919], [-1.575, 2.736, -7.288], [-1.573, 8.167, -7.284], [-3.134, 5.442, -7.284], [1.573, 2.739, -7.283], [4.714, 2.724, -7.269], [0.007, 5.446, -7.258], [1.576, 8.171, -5.38], [-1.573, 8.172, -5.382], [3.146, 5.451, -5.383], [0.003, 5.447, -5.367], [-0.001, 0.001, -5.377], [1.574, 2.729, -5.382], [0.002, 9.078, -4.814], [-3.144, 9.083, -4.814], [1.575, 6.357, -4.81], [-1.572, 6.357, -4.812], [3.145, 3.636, -4.812], [-0.0, 3.631, -4.811], [0.0, 9.08, -2.846], [-3.145, 9.08, -2.846], [1.573, 6.356, -2.846], [-1.573, 6.356, -2.846], [3.145, 3.632, -2.846], [0.0, 3.632, -2.846], [1.573, 8.172, -2.178], [-1.573, 8.172, -2.178], [3.145, 5.448, -2.178], [0.0, 5.448, -2.178], [0.0, 0.0, -2.178], [1.573, 2.724, -2.178], [1.573, 8.172, -0.286], [-1.573, 8.172, -0.286], [3.145, 5.448, -0.286], [0.0, 5.448, -0.286], [0.0, 0.0, -0.286], [1.573, 2.724, -0.286], [0.0, 9.08, 0.286], [-3.145, 9.08, 0.286], [1.573, 6.356, 0.286], [-1.573, 6.356, 0.286], [3.145, 3.632, 0.286], [0.0, 3.632, 0.286], [0.0, 9.08, 2.252], [-3.145, 9.08, 2.252], [1.573, 6.356, 2.252], [-1.573, 6.356, 2.252], [3.145, 3.632, 2.252], [0.0, 3.632, 2.252], [1.573, 8.172, 2.919], [-1.573, 8.172, 2.919], [3.145, 5.448, 2.919], [0.0, 5.448, 2.919], [0.0, 0.0, 2.919], [1.573, 2.724, 2.919], [1.569, 8.174, 4.818], [-1.572, 8.172, 4.814], [3.138, 5.448, 4.809], [-0.005, 5.444, 4.808], [-0.004, 0.005, 4.815], [1.57, 2.725, 4.816], [-0.004, 9.086, 5.381], [-3.146, 9.082, 5.379], [1.564, 6.351, 5.385], [-1.568, 6.352, 5.387], [3.138, 3.641, 5.393], [-0.011, 3.629, 5.39], [1.553, 6.352, 7.341], [-0.018, 3.618, 7.348], [-0.015, 9.099, 7.347], [-3.146, 9.074, 7.342], [-1.559, 6.35, 7.351], [3.133, 3.652, 7.362], [-3.149, 5.446, 7.963], [-1.575, 8.164, 7.995], [1.559, 2.726, 7.998], [-0.01, 0.024, 7.998], [0.01, 5.414, 8.051], [3.114, 5.476, 8.053], [-3.164, 5.523, 9.834], [1.595, 2.675, 9.882], [-1.56, 8.166, 9.912], [-0.012, 0.035, 9.914], [-0.04, 5.379, 9.947], [3.06, 5.446, 9.953], [-0.004, 9.12, 10.331], [-1.57, 6.329, 10.382], [-3.123, 9.065, 10.416], [3.099, 3.651, 10.399], [1.477, 6.445, 10.551], [-0.029, 3.499, 10.581], [0.882, 6.876, 12.184], [0.064, 2.795, 12.277], [0.34, 9.154, 12.44], [1.818, 1.204, 12.524], [-1.442, 6.238, 12.506], [3.298, 3.712, 12.516], [0.88, 4.783, 13.258], [-2.859, 7.255, 14.183], [1.614, 7.362, 14.384], [-0.826, 3.049, 14.59], [-0.006, 0.423, 14.792], [1.92, 2.603, 14.884], [-0.982, 8.609, 14.713], [-0.75, 5.936, 15.244], [1.767, 5.029, 15.388], [-3.473, 6.559, 16.442], [-1.147, 10.082, 16.618], [3.316, 4.285, 17.066], [1.334, 6.528, 17.148], [1.365, 1.115, 17.177], [0.383, 3.842, 17.071], [-1.514, 5.216, 17.4], [-1.088, 7.737, 17.592], [-0.206, 10.34, 18.849], [0.138, 1.892, 19.096], [-1.733, 3.328, 19.336], [-2.651, 6.054, 19.313], [1.985, 3.339, 19.326], [0.099, 5.558, 19.442], [-0.09, 7.917, 19.789], [-2.45, 8.735, 19.851], [-0.765, 1.283, 21.301]]}}], "notes_on_the_results": {"notes": ["the search could add or remove atoms at the chemical potentials given, as if from a reservoir, and the interface energy includes what that gained; had the two crystals been their only source, with pure elements left over or the alloy's proportions shifted, the same cells would give 1.57 J/m², or less if those elements reacted in turn"]}, "run_times": ["structure search with the learned potential PET-MAD, 2 runs (155 to 162 atoms): 752 to 800 s each on 16 vCPUs (AMD EPYC).", "r²SCAN relaxation in our DFT code, 2 runs (155 to 162 atoms): 383 to 490 s each on 16 vCPUs (AMD EPYC, Intel Xeon).", "r²SCAN single point in our DFT code (162 atoms): 2,051 s on 16 vCPUs (Intel Xeon).", "r²SCAN single point in our DFT code (155 atoms): 324 s on 16 vCPUs (Intel Xeon)."]}